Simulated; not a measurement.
{"formula": "Ti2Pd8Ge", "space_group": "Immm", "property": "plasma frequency and Fermi velocity", "method": {"name": "r²SCAN", "program": "The DFT code and BoltzTraP2 26.3.1", "known_error": "In our tests on 28 metals, its plasma frequencies missed the measured ones by 13% in the median and were mostly too high, most of all in the magnets Fe and FeSn, at 1.7 and 2.6 times the measured."}, "notes": ["BoltzTraP2 interpolated the bands from 1513 irreducible k-points. The sums over the Fermi surface are at 300 K, without spin–orbit coupling. The plasma frequency is Drude's, unscreened. All electrons are taken to have one mean free path λ, which isn't calculated. Correlations that make electrons heavier are left out."], "structure": {"cell": {"a": 4.442, "b": 5.654, "c": 13.381}, "sites": [["Ti", "4i", 0, 0, 0.1898], ["Pd", "4g", 0, 0.2431, 0], ["Pd", "4j", 0.5, 0, 0.3146], ["Pd", "8l", 0, 0.2624, 0.3613], ["Ge", "2c", 0.5, 0.5, 0]], "relaxed_in": "r²SCAN", "starting_structure": "a calculated one from the Alexandria database"}, "values": {"plasma_frequency_eV": 2.28, "rms_fermi_velocity_1e5_m_per_s": 2.7, "resistivity_times_mean_free_path_1e-16_ohm_m2": 31.0, "lowest_plasma_frequency_eV": 1.49, "highest_plasma_frequency_eV": 2.77, "resistivity_times_mean_free_path_along_best_axis_1e-16_ohm_m2": 18.5, "resistivity_times_mean_free_path_along_worst_axis_1e-16_ohm_m2": 60.6}, "ground_state": {"method": "r²SCAN", "program": "dft", "energy_above_hull_meV_per_atom": 76, "magnetic_order": "none"}, "notes_on_the_results": {"notes": ["The plasma frequency is 2.77 eV along a, 2.38 along b and 1.49 along c, with a root mean square of 2.28. On their own k-mesh, these sums have 0.42 states per eV and atom at the Fermi level.", "The resistivity times λ is 18.5 × 10⁻¹⁶ Ω m² along a, 38.3 along b and 60.6 along c, with a harmonic mean of 31.0."]}, "run_times": {"this_property": ["r²SCAN single point with band energies, 8 runs (11 atoms, 243 k-points): from 11 s (bands at 93 k-points) to 36 s (bands at 757 k-points) on 16 vCPUs (Intel Xeon), summing to 2.8 min.", "BoltzTraP2, band interpolation and Boltzmann transport, 4 runs (11 atoms, 5 bands): from 3 s (93 irreducible k-points) to 11 s (1,513 irreducible k-points) on 4 vCPUs (AMD EPYC), summing to 22 s.", "Together these used 47 vCPU-minutes."]}}